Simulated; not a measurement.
{"formula": "Cu2ZnSiS4", "space_group": "I-42m", "property": "dielectric response", "method": {"name": "r²SCAN perturbation theory, at 0 K", "program": "dft"}, "notes": ["Our six compounds of Cu had electronic permittivities 15 to 38% too high.", "The indices and the reflectance, at normal incidence, hold well below the gap and above the vibrations, and the polarisability is by Clausius and Mossotti's relation. A single permittivity is a mean over directions, and the single index and the reflectance follow from the mean electronic permittivity. The principal indices are listed lowest first, and the birefringence is their spread.", "Tensors have x along a and y in the plane of a and b, and a Born tensor is that of the atom at its site's listed position, with a row for each direction of the field.", "The listed frequencies are harmonic, at Γ and transverse, with each degenerate set given once. Stability away from Γ wasn't calculated.", "The static permittivity is for a cell that keeps its shape, so it leaves out any part from a piezoelectric strain.", "The remaining notes are on the crystal's structure and ground state.", "r²SCAN puts Cu's and Ag's filled d levels too high, so such a compound's gap is typically 0.6 to 1.1 eV too narrow, and can close."], "caution": "Some of these results are doubtful; see the notes after them.", "structure": {"cell": {"a": 5.225, "c": 10.486}, "sites": [["Cu", "4d", 0, 0.5, 0.25], ["Zn", "2a", 0, 0, 0], ["Si", "2b", 0, 0, 0.5], ["S", "8i", 0.2333, 0.2333, 0.3772]], "relaxed_in": "r²SCAN", "starting_structure": "a calculated one from the Alexandria database"}, "values": {"static_permittivity": 9.07, "electronic_permittivity": 6.76, "ionic_permittivity": 2.31, "refractive_index": 2.6, "principal_refractive_indices": [2.573, 2.573, 2.654], "birefringence": 0.08, "reflectance_below_the_gap": 0.198, "electronic_polarisability_Å3_per_formula_unit": 22.5, "static_permittivity_tensor": [[9.4, 0, 0], [0, 9.4, 0], [0, 0, 8.42]], "electronic_permittivity_tensor": [[6.62, 0, 0], [0, 6.62, 0], [0, 0, 7.04]], "born_charges_e": [{"site": "Cu", "mean": 0.61, "tensor": [[0.61, -0.11, 0], [0.11, 0.61, 0], [0, 0, 0.61]]}, {"site": "Zn", "mean": 2.15, "tensor": [[2.4, 0, 0], [0, 2.4, 0], [0, 0, 1.65]]}, {"site": "Si", "mean": 3.0, "tensor": [[2.96, 0, 0], [0, 2.96, 0], [0, 0, 3.06]]}, {"site": "S", "mean": -1.59, "tensor": [[-1.65, -0.7, 0.21], [-0.7, -1.65, 0.21], [0.24, 0.24, -1.48]]}], "infrared_active_frequencies_cm-1": [85, 118, 123, 188, 202, 282, 294, 326, 476, 501], "permittivity_that_each_adds": [0.28, 0.0, 0.01, 0.09, 0.61, 0.05, 0.35, 0.1, 0.56, 0.25], "other_optical_frequencies_cm-1": [94, 294, 314, 331, 379], "highest_polar_longitudinal_frequency_cm-1": 528}, "ground_state": {"method": "r²SCAN", "program": "dft", "energy_above_hull_meV_per_atom": 0, "magnetic_order": "none"}, "notes_on_the_results": {"notes": ["The k-mesh may be coarse for the vibrations. It wasn't refined further, since a small error in their forces would change the static permittivity by under 4%.", "Of the 2.31 that the ions add to the mean permittivity, 0.61 comes from the vibration at 202 cm⁻¹ (kinetic energy 37% S, 28% Zn, 20% Cu and 15% Si), 0.56 from that at 476 cm⁻¹ (61% Si and 39% S) and 0.35 from that at 294 cm⁻¹ (84% S). The lowest vibration that adds 0.1 or more is at 85 cm⁻¹ (41% Cu, 41% Zn and 17% S), and adds 0.28. The polar vibrations' mean frequency, weighted by what each adds and taken over inverse squares, is 186 cm⁻¹.", "The lowest optical vibration's kinetic energy is 41% Cu, 41% Zn and 17% S, and the highest one's 63% Si and 37% S."], "on_the_method": {"known_error": "In our tests against measurements, in r²SCAN, electronic permittivities over 5, in transition metals' compounds, were typically 16% too high (12 crystals), and static ones under 20 in those compounds were 13% off (10, mostly measured at room temperature)."}}, "run_times": {"this_property": ["r²SCAN DFPT Γ-point phonons, permittivity and Born charges with their ground state (8 atoms, 5×5×5 k-mesh, further k-points of its own for the field's response): 24 s on 16 vCPUs (AMD EPYC)."]}}